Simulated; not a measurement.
{"fragment": "CCHCHC(CC)CC", "formula": "C8H2", "face": "Ru(10-11)", "about": "Part of a network of reactions for the thermal atomic layer deposition of Ru on itself. The slab was cut from the crystal at rev-vdW-DF2's lattice (a = 2.711, c = 4.276 Å), and is 6.5 Å thick, with its lowest 50% of atoms held. In rev-vdW-DF2 its surface energy is 10% above that of the lowest face that was tried, (0001). In rev-vdW-DF2's tests of this slab with Cl, CO and an adatom, a finer k-mesh than the energies' moved an energy of adsorption by up to 0.02 eV (1.0%), a wider cell (where the site was the same) by 0.008 eV (0.4%), and more held layers by 0.09 eV (4.8%), where the percentages are of those energies' mean size.", "method": "Plane-wave PAW DFT. rev-vdW-DF2 made the structures and vibrations, from starts that learned potentials proposed, and r²SCAN+rVV10, optB88-vdW and RPBE are single points on those structures. optB88-vdW is close kin to rev-vdW-DF2, so their agreement shows little, and RPBE has no dispersion, so it binds large fragments too weakly. A star marks what is adsorbed. Each fragment is alone in its cell on a clean face, where a film that grows is crowded and rough. Energies are electronic, with no zero-point energy unless they say so. The slab is Ru56, with its lowest 28 atoms held, in a cell of 0.93 nm² by 22.5 Å, with a dipole correction. Its k-mesh is 2×2 shifted for structures and 3×3 for energies, which are extrapolated from a Gaussian smearing of 0.2 eV. Each energy had a search for lower electronic states. rev-vdW-DF2's also tested for a magnet, and the other methods have spin only where it found one. Free molecules and solids were relaxed in rev-vdW-DF2 too, in cells and meshes of their own, and each method has one cutoff for them and the slab. Atoms count as bonded within 1.22 times the sum of their covalent radii plus 0.1 Å, and hollows of different stacking aren't told apart. Wavenumbers are with the slab held still, so by the reduced mass the stretch of a bond to one of its atoms is too low, by up to about half where that atom is much the lighter.", "search": "The learned potential PET-MAD relaxed 112 starts, which were made by docking it at random sites. It then tried 96 changes to the lowest. Another learned potential relaxed 144 more starts. DFT relaxed 5 of the proposed structures.", "known_errors": ["Against 9 binding energies of H, O and small molecules on Ru, Rh and Ir, derived from measurements, the mean absolute error was 0.33 eV (29% of the mean size) in rev-vdW-DF2, 0.49 (43%) in r²SCAN+rVV10, 0.33 (29%) in optB88-vdW and 0.29 (25%) in RPBE. In rev-vdW-DF2, all of them were too strong. RPBE's error is mostly that of NH₃ and two alkanes, which it binds too weakly or not at all. In rev-vdW-DF2, 7 differences between them of over 0.2 eV (0.61 on average) were 25% off, and 100% had the right sign. So rev-vdW-DF2 missed our pass mark (0.2 eV and 25%, with differences under 50% off and 85% right in sign). Trends between faces are barely tested. No measured case had a halogen, a precursor or a large ligand, or was on Mo or a compound.", "A random 75 early fragments were searched again, about three times as hard and from another seed. In rev-vdW-DF2 that found a state over 0.1 eV lower (3% of a mean formation energy) in 6 of them, by at most 0.8 eV. The larger ones among them had had about 50 to 65 starts on PET-MAD, where later ones have 112."], "first_starts_that_became_something_else_on_PET-MAD": {"cyclo[C(CC)CCCCHCH]*": 3, "CCCCHCCCC* + H*": 1, "cyclo[C(C)C(CC)CHCHC]*": 1, "CCCHC(CC)CC* + H*": 1}, "formation_energy_eV": {"reaction": "8 CH4(g) → CCHCHC(CC)CC* + 15 H2(g)", "rev-vdW-DF2": 8.19, "r²SCAN+rVV10": 9.15, "optB88-vdW": 8.59, "RPBE": 11.01, "range": "2.82 eV, 31% of their mean size (0.96 eV without RPBE)", "signs": "agree"}, "in_rev-vdW-DF2": {"bonded": "C to 4 Ru (×2); C to 2 Ru (×2); C to 1 Ru (×3); C to 3 Ru", "bonds_to_the_slab_Å": {"C1–Ru(s)": [2.06, 2.08, 2.24, 2.4], "C2–Ru(s)": [2.13, 2.13], "C3–Ru(s)": [2.19], "C4–Ru(s)": [2.19, 2.23], "C5–Ru(s)": [2.02, 2.15, 2.19], "C6–Ru(s)": [2.3], "C8–Ru(s)": [2.21], "C10–Ru(s)": [2.05, 2.13, 2.17, 2.33]}, "own_bonds_Å": {"C1–C2": 1.4, "C2–C3": 1.48, "C3–C4": 1.45, "C4–C5": 1.34, "C3–C6": 1.5, "C6–C8": 1.44, "C8–C10": 1.45}, "bader_charge_e": -1.99, "bader_charges_e": {"C1": -0.49, "C2": -0.26, "C3": 0.02, "C4": -0.35, "C5": -0.34, "C6": -0.09, "C8": -0.06, "C10": -0.54}, "work_function_eV": {"clean": 5.2, "with_it": 4.84}, "d_band_centre_of_the_bonded_atoms_when_clean_eV": -1.38, "largest_move_of_a_slab_atom_Å": 0.21, "wavenumbers_cm-1": "203 227 270 305 321 337 363 369 391 427 457 478 502 514 566 589 664 731 809 873 999 1035 1114 1178 1269 1309 1336 1543 3028 3057", "poses_and_their_eV_above_it_on_the_structures_mesh": [["C to 4 Ru (×2); C to 2 Ru (×2); C to 1 Ru (×3); C to 3 Ru", 0.0], ["C to 4 Ru (×3); C to 3 Ru; C to 1 Ru; C to 2 Ru", 0.27], ["C to 4 Ru; C to 2 Ru (×2); C to 3 Ru (×2); C to 1 Ru (×2)", 0.35], ["C to 4 Ru (×2); C to 2 Ru (×2); C to 1 Ru (×3); C to 3 Ru", 0.4], ["C to 4 Ru (×3); C to 2 Ru (×2); C to 1 Ru", 0.76]], "structure_Å": "C1 0.00 0.00 0.96; C2 0.29 1.25 1.51; C3 1.64 1.78 1.79; C4 1.97 3.16 1.51; C5 2.57 4.35 1.39; C6 2.72 0.80 2.17; H7 2.37 0.00 2.82; C8 4.15 0.95 2.06; H9 4.76 0.34 2.73; C10 4.75 1.65 0.95; Ru(s) 1.21 -1.20 -0.23; Ru(s) 1.27 1.55 -0.35; Ru(s) -1.33 1.62 0.17; Ru(s) -1.43 -1.20 0.08; Ru(s) 1.21 4.27 -0.27; Ru(s) 3.52 2.97 -0.03; Ru(s) 3.44 5.66 0.12; Ru(s) 3.51 0.14 0.11; Ru(s) 6.16 0.23 -0.25; Ru(s) 6.13 2.85 -0.20"}, "run_times": ["a search for a fragment's poses with the learned potential PET-MAD (66 atoms): 446 s on 16 vCPUs (Intel Xeon).", "relaxations with a learned potential, and not DFT (66 atoms): 28 s on one shared H100.", "rev-vdW-DF2 relaxation of a slab, 6 runs (56 to 66 atoms): 27 to 87 s each on 16 vCPUs (AMD EPYC, Intel Xeon).", "rev-vdW-DF2 single point on a slab, with a search for lower electronic states, 3 runs (56 to 66 atoms): 19 to 231 s each on 16 vCPUs (AMD EPYC).", "r²SCAN+rVV10 single point on a slab, with a search for lower electronic states, 2 runs (56 to 66 atoms): 134 to 514 s each on 16 vCPUs (AMD EPYC, Intel Xeon).", "optB88-vdW single point on a slab, with a search for lower electronic states, 2 runs (56 to 66 atoms): 38 to 45 s each on 16 vCPUs (AMD EPYC).", "RPBE single point on a slab, with a search for lower electronic states, 2 runs (56 to 66 atoms): 23 to 65 s each on 16 vCPUs (AMD EPYC, Intel Xeon).", "rev-vdW-DF2 force constants of an adsorbate by finite differences in the DFT code, 2 runs (66 atoms): 302 to 380 s each on 16 vCPUs (AMD EPYC)."]}